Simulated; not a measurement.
{"formula": "Zr2FeNiSb2", "space_group": "R3m", "property": "lattice thermal conductivity", "of": {"temperature_K": 300}, "method": {"name": "the phonons' Boltzmann equation with three-phonon, four-phonon and isotope scattering, and wave-like tunnelling between branches, on forces from r²SCAN", "program": "The DFT code, phono3py 4.13 and FourPhonon 1.3, with our own scripts for the force constants", "known_error": "In our test of r²SCAN near 300 K on 44 crystals that are bonded in three dimensions, it lay typically 13% above single crystals' measured values and 50% above polycrystals', and one in ten was off by a factor of 2."}, "notes": ["The conductivity is a mean over directions, for the perfect lattice as it is at 0 K, whether or not that survives to this temperature.", "The force constants were fitted to the forces in 186 randomly displaced supercells, with Born charges found by perturbation theory with r²SCAN.", "The strongest bonds set the cubic forces' share, which says little of a loosely held atom.", "The carriers' medians are weighted by the heat that each mode carries, and that of the free path needn't be the product of the other two. These medians follow whichever modes still carry the heat, so more scattering can raise them.", "Branches are counted from the lowest at each wavevector.", "The phonons' mesh has 2,025 wavevectors, and a listed mode's share of the heat is that of all its equivalent wavevectors together. The modes nearest Γ also stand for the longer waves that the mesh misses, so their shares, and those of the lowest frequencies, depend on the mesh.", "Tunnelling between branches is in the conductivity, and is left out of the shares of the heat and of the medians.", "The grains' walls are taken to scatter every phonon. The values by axis within one grain include tunnelling.", "The crystal is taken as perfectly ordered, and any mixing of its elements on one kind of site, as in a solid solution, would usually lower the conductivity, and greatly if their masses differ widely.", "An element's sites are numbered in the order in which the structure lists them.", "Wavevectors q are in the reciprocal axes of the conventional cell.", "The values leave out spin–orbit coupling."], "caution": "The crystal's structure or ground state is in some doubt; see the notes after the results.", "values": {"conductivity_W_per_m_K": 16, "conductivity_by_axis_W_per_m_K": {"a": 16, "b": 16, "c": 16}, "isotopically_pure_conductivity_W_per_m_K": 17, "conductivity_in_100_nm_grains_W_per_m_K": 10, "conductivity_by_axis_within_one_100_nm_grain_W_per_m_K": {"a": 10, "b": 10, "c": 10}, "frequency_below_which_heat_is_carried_in_100_nm_grains_cm-1": {"50%": 111, "90%": 170}, "percent_of_heat_by_the_lowest_three_branches_in_100_nm_grains": 49, "lattice_thermal_diffusivity_mm2_per_s": 7.8, "isochoric_heat_capacity_MJ_per_m3_K": 2.05, "heat_carriers": {"median_free_path_nm": 45, "median_speed_km_per_s": 3.0, "median_lifetime_ps": 14, "percent_of_heat_capacity_that_carries_half_the_heat": 3.3}, "frequency_below_which_heat_is_carried_cm-1": {"50%": 93, "90%": 157}, "percent_of_heat_by_frequency_cm-1": {"0 to 20": 3, "20 to 40": 11, "40 to 60": 11, "60 to 80": 14, "80 to 100": 14, "100 to 120": 13, "120 to 140": 16, "140 to 160": 9, "160 to 180": 5, "over 180": 4}, "percent_of_heat_by_branch": {"1": 17, "2": 19, "3": 23, "4": 12, "5": 12, "6": 8, "7 to 18": 10}, "modes_that_carry_the_most_heat": [{"branch": 3, "at": "q = (1/15, 0, 0)", "equivalent_wavevectors": 6, "frequency_cm-1": 33, "speed_km_per_s": 5.5, "lifetime_ps": 78, "percent_of_heat": 3.0}, {"branch": 3, "at": "q = (1/15, 1/15, 1/3)", "equivalent_wavevectors": 12, "frequency_cm-1": 64, "speed_km_per_s": 5.4, "lifetime_ps": 29, "percent_of_heat": 1.5}, {"branch": 3, "at": "q = (1/15, 0, 1/3)", "equivalent_wavevectors": 6, "frequency_cm-1": 46, "speed_km_per_s": 5.7, "lifetime_ps": 42, "percent_of_heat": 1.5}, {"branch": 1, "at": "q = (1/15, 0, 0)", "equivalent_wavevectors": 6, "frequency_cm-1": 19, "speed_km_per_s": 3.2, "lifetime_ps": 110, "percent_of_heat": 1.4}, {"branch": 3, "at": "q = (0, 1/15, 1/3)", "equivalent_wavevectors": 6, "frequency_cm-1": 43, "speed_km_per_s": 5.3, "lifetime_ps": 45, "percent_of_heat": 1.4}, {"branch": 3, "at": "q = (0, 0, 1/3)", "equivalent_wavevectors": 2, "frequency_cm-1": 29, "speed_km_per_s": 5.4, "lifetime_ps": 110, "percent_of_heat": 1.3}, {"branch": 2, "at": "q = (1/15, 0, 0)", "equivalent_wavevectors": 6, "frequency_cm-1": 20, "speed_km_per_s": 3.4, "lifetime_ps": 70, "percent_of_heat": 1.0}, {"branch": 3, "at": "q = (1/15, 1/15, 0)", "equivalent_wavevectors": 6, "frequency_cm-1": 56, "speed_km_per_s": 5.3, "lifetime_ps": 38, "percent_of_heat": 1.0}], "heat_capacity_weighted_anharmonic_linewidth_percent_of_frequency": 0.5, "cubic_forces_at_classical_thermal_displacements_percent_of_harmonic": 12, "four_phonon_percent_of_heat_carrying_phonons_scattering": 4, "tunnelling_percent_of_conductivity": 1}, "structure": {"cell": {"a": 4.32, "c": 20.992}, "sites": [["Zr", "3a", 0, 0, 0], ["Zr", "3a", 0, 0, 0.4947], ["Fe", "3a", 0, 0, 0.1198], ["Ni", "3a", 0, 0, 0.6233], ["Sb", "3a", 0, 0, 0.2454], ["Sb", "3a", 0, 0, 0.7497]], "relaxed_in": "r²SCAN", "starting_structure": "a calculated one, made by putting other elements into a structure from the Materials Project or the Crystallography Open Database and relaxing it with the learned potential PET-OMat"}, "ground_state": {"method": "r²SCAN", "program": "dft", "energy_above_hull_meV_per_atom": 0, "magnetic_order": "none"}, "notes_on_the_results": {"notes": ["The conductivity would be 4% higher without four-phonon scattering, and 1% lower in the relaxation-time approximation.", "Our own correction for the longest sound waves, which phono3py's mesh samples poorly, gives 6% of the conductivity.", "By the fitted force constants, the lowest optical mode at Γ is 130 cm⁻¹, moving the atoms mostly perpendicular to c, with 52% of its kinetic energy on Sb (27% on Sb1 and 25% on Sb2), 19% on Zr (12% on Zr2), 18% on Ni and 11% on Fe; and the lowest mode of the waves that double the cell, at q = (0, 0, 3/2), is 76 cm⁻¹, moving the atoms mostly perpendicular to c, with 42% of its kinetic energy on Sb (42% on Sb2), 36% on Zr (20% on Zr2 and 16% on Zr1) and 18% on Fe. A mode can be low because its atoms are heavy, so these shares needn't show which atom is held most loosely.", "A separate calculation of its harmonic spectrum, by frozen waves, found no imaginary mode at its own wavevectors.", "The remaining notes are on the crystal's structure and ground state.", "Without spin–orbit coupling, a narrow gap in r²SCAN of a compound of Sb, Te, Hg or Tl can be too wide as well as too narrow."]}, "run_times": {"this_property": ["Drawing of randomly displaced supercells: 2 s on 4 vCPUs (AMD EPYC).", "r²SCAN single point, 184 runs: from 14 s (18 atoms, 16 k-points) to 42 s (30 atoms, 16 k-points) on 4 vCPUs (AMD EPYC), summing to 81 min.", "r²SCAN single point, 6 runs (30 atoms): from 12 s (18 k-points) to 19 s (3×3×3 k-mesh) on 16 vCPUs (AMD EPYC), summing to 85 s.", "r²SCAN DFPT permittivity and Born charges with their ground state (6 atoms, 196 k-points, further k-points of its own for the field's response): 12 s on 16 vCPUs (AMD EPYC).", "phono3py and FourPhonon, phonon Boltzmann transport with three-phonon scattering and randomly sampled four-phonon processes, after a fit of force constants to given forces (6 atoms, 2,025 three-phonon q-points): 2.4 min on 16 vCPUs (AMD EPYC).", "Together these used 6.5 vCPU-hours."]}}